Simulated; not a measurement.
{"formula": "V2SiTe4", "space_group": "P2_1/c", "property": "one free layer's structure and bands, and the energy to peel it off the crystal", "method": {"name": "r²SCAN+rVV10, with HSE06 for the gap that is marked so", "program": "dft", "known_error": "Layers with moments or a Hubbard U are all but untested against measurement, and in our tests of r²SCAN+rVV10 on others its exfoliation energies lay within the wide scatter of measurements for three crystals and 35% under the one measurement for a fourth, the gaps of 11 monolayers were on average a fifth narrower than tunnelling spectra give on a substrate (which itself narrows them), and the ionisation energies of three dichalcogenides were within 0.15 eV of the usual values on a substrate, so that with the narrow gaps their affinities came out 0.4 to 0.6 eV too large, while wide-gap BN's ionisation energy was 1.5 eV too small. Those tests were all without HSE06."}, "notes": ["X lies along the layer's a, and Y along its b.", "The layer's other figures leave out spin–orbit coupling.", "The shortest contact between the crystal's layers is Te–Te.", "The layer was relaxed with about 14 Å of vacuum between its images, keeping its symmetry, and wasn't tested for distortions or unstable vibrations. Its cell is converged to about 0.3% by its stress, with any steps made between relaxations in fixed cells.", "The space group and the ground state are the bulk crystal's, as are the sizes of the errors in the later notes, though their warnings about the method hold for the layer too.", "The remaining notes are on the crystal's structure and ground state.", "Without a U, the gap in r²SCAN+rVV10 of a compound with moments on an open d shell can be several times too narrow.", "r²SCAN+rVV10 can choose the wrong magnetic order, or give one to a crystal that really has none."], "caution": "Some of these results are doubtful; see the notes after them.", "structure": {"free_layer": {"layer_group_in_its_standard_setting": "pbam", "cell": {"a": 6.24, "b": 7.646, "gamma": 90.0}, "columns": ["element", "x", "y", "height_Å", "moment_within_its_sphere_μB"], "atoms": [["V", 0.1016, 0.3406, 0.0, -1.24], ["V", 0.3984, 0.8406, 0.0, -1.24], ["V", 0.6016, 0.1594, 0.0, 1.24], ["V", 0.8984, 0.6594, 0.0, 1.24], ["Si", 0.0, 0.0, 0.0, 0.0], ["Si", 0.5, 0.5, 0.0, 0.0], ["Te", 0.2225, 0.6137, -1.811, 0.0], ["Te", 0.2775, 0.1137, -1.811, 0.0], ["Te", 0.7225, 0.8863, -1.811, 0.0], ["Te", 0.7775, 0.3863, -1.811, 0.0], ["Te", 0.2225, 0.6137, 1.811, 0.0], ["Te", 0.2775, 0.1137, 1.811, 0.0], ["Te", 0.7225, 0.8863, 1.811, 0.0], ["Te", 0.7775, 0.3863, 1.811, 0.0]], "relaxed_in": "r²SCAN+rVV10"}, "bulk_crystal": {"cell": {"a": 6.24, "b": 7.646, "c": 14.898, "beta": 106.96}, "sites": [["V", "4e", 0.1486, 0.0343, 0.2498], ["V", "4e", 0.3517, 0.7156, 0.2501], ["Si", "4e", 0.2499, 0.1251, 0.7503], ["Te", "4e", 0.0614, 0.2394, 0.8774], ["Te", "4e", 0.1155, 0.7378, 0.8772], ["Te", "4e", 0.3846, 0.5118, 0.6226], ["Te", "4e", 0.4379, 0.0115, 0.6229]], "relaxed_in": "r²SCAN+rVV10", "starting_structure": "a guess, made by putting other elements into another crystal's structure, and relaxing or resizing it with learned potentials"}}, "values": {"exfoliation_energy_meV_per_Å2": 21.0, "exfoliation_energy_meV_per_atom": 71, "layer_band_gap_eV": 0.98, "layer_gap_is_direct": false, "layer_least_direct_gap_eV": 1.17, "layer_valence_top_at": "X", "layer_conduction_bottom_at": "Γ", "layer_band_gap_hse06_eV": 1.42, "layer_band_gap_with_spin_orbit_eV": 0.96, "layer_ionisation_energy_eV": 4.94, "layer_electron_affinity_eV": 3.95, "layer_magnetic_order": "antiferromagnetic", "layer_thickness_between_outermost_nuclei_Å": 3.62, "layer_strain_when_freed_percent": 0.0, "layer_spacing_in_the_crystal_Å": 7.13, "shortest_contact_between_layers_Å": 3.96}, "ground_state": {"method": "r²SCAN+rVV10", "program": "dft", "energy_above_hull_meV_per_atom": 67, "magnetic_order": "ferrimagnetic"}, "notes_on_the_results": {"notes": ["Where the edges lie is less sure than the gap, since other valleys may come close.", "In HSE06, by the DFT code, at the same positions and without spin–orbit coupling, the layer's gap is 1.42 eV. The crystal's gap in HSE06 is 1.21 eV.", "In the DFT code's r²SCAN+rVV10, the layer's gap is 0.96 eV with spin–orbit coupling and 0.98 eV without. The run with the coupling was started with the spins along the layer's normal.", "The free layer keeps the order of spins that it has within the crystal, though the crystal as a whole is ferrimagnetic, and no other was tried.", "The remaining notes are on the crystal's structure and ground state.", "Its opposed V moments are equal, as in an antiferromagnet, and it counts as ferrimagnetic only because no symmetry relates their sites."]}, "run_times": {"this_property": ["r²SCAN+rVV10 single point, 7 runs (spin-polarised): from 16 s (14 atoms, 20 k-points, cell with vacuum) to 64 s (28 atoms, 60 k-points) on 16 vCPUs (AMD EPYC), summing to 5.2 min.", "r²SCAN+rVV10 single point (14 atoms, 20 k-points, spin-polarised, cell with vacuum): 44 s on 4 vCPUs (AMD EPYC).", "r²SCAN+rVV10 relaxation in a fixed cell, 3 runs (14 atoms, 20 k-points, spin-polarised, cell with vacuum): from 22 s to 28 s (both of those: 4 steps) on 16 vCPUs (AMD EPYC), summing to 76 s.", "r²SCAN+rVV10 single point with band energies, 5 runs (14 atoms, spin-polarised): from 25 s (18 k-points, bands at 14 k-points) to 1.8 min (20 k-points, bands at 97 k-points, cell with vacuum) on 16 vCPUs (AMD EPYC), summing to 6.8 min.", "HSE06 single point with band energies, 2 runs (spin-polarised): 56 s (14 atoms, 12 k-points, bands at 5 k-points, cell with vacuum) and 88 s (28 atoms, 18 k-points, bands at 4 k-points) on 32 vCPUs (AMD EPYC).", "PBEsol+U single point, 4 runs (4 k-points, spin-polarised): from 8 s (14 atoms, cell with vacuum) to 16 s (28 atoms) on 4 vCPUs (AMD EPYC), summing to 42 s.", "PBEsol+U search for the lowest filling of the orbitals, 2 runs (4 k-points, spin-polarised, light settings): 11 s (14 atoms, cell with vacuum) and 25 s (28 atoms) on 4 vCPUs (AMD EPYC).", "HSE06 single point, 2 runs (spin-polarised): 38 s (14 atoms, 12 k-points, cell with vacuum) and 71 s (28 atoms, 18 k-points) on 32 vCPUs (AMD EPYC).", "r²SCAN+rVV10+SOC single point with band energies (14 atoms, 18 k-points, bands at 14 k-points): 73 s on 16 vCPUs (AMD EPYC).", "Together these used 6.3 vCPU-hours."]}}